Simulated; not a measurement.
{"formula": "Ba3LaFe2O9", "space_group": "P-3m1", "property": "band gap", "method": {"name": "HSE06, without phonons or spin–orbit coupling", "program": "dft", "known_error": "In our tests HSE06 and r²SCAN disagreed on which magnets are half-metals, as on Co₂MnSi and Co₂FeSi, and we have no test of one spin's gap against measurement."}, "notes": ["HSE06 exaggerates a metal's splitting of the spins, and can make a half-metal of one that really has no such gap, or no moments.", "The calculation keeps the crystal's symmetry, so it could miss a gap that needs orbitals or charges to order, or atoms to pair.", "The remaining notes are on the crystal's structure and ground state.", "r²SCAN+U can choose the wrong magnetic order, or give one to a crystal that really has none."], "caution": "The crystal's structure or ground state is in some doubt; see the notes after the results.", "structure": {"cell": {"a": 5.804, "c": 7.287}, "sites": [["Ba", "1a", 0, 0, 0], ["Ba", "2d", "1/3", "2/3", 0.3051], ["La", "1b", 0, 0, 0.5], ["Fe", "2d", "1/3", "2/3", 0.8418], ["O", "3e", 0.5, 0, 0], ["O", "6i", 0.181, 0.819, 0.6952]], "relaxed_in": "r²SCAN+U (U = 2.5 eV on Fe)", "starting_structure": "a calculated one from the Alexandria database"}, "values": {"band_gap_eV": 0.0, "gap_of_one_spin_eV": 2.77, "sizes_of_the_largest_moments_within_atomic_spheres_μB": {"Fe": 3.29}}, "ground_state": {"method": "r²SCAN+U", "program": "dft", "energy_above_hull_meV_per_atom": 76, "band_gap_eV": 0.0, "magnetic_order": "ferromagnetic"}, "notes_on_the_results": {"notes": ["It is a half-metal in HSE06: the minority spin has a gap of 2.77 eV, with the Fermi level about 0.9 eV above the gap's lower edge.", "In r²SCAN+U it is a half-metal too.", "The remaining notes are on the crystal's structure and ground state.", "The Fe ions lie on a symmetry axis and, by a rough count from the net moment, may have their d level partly filled, and no run started from a Jahn–Teller distortion that alternates from ion to ion. So r²SCAN+U could have missed a gap that needs such a distortion, or an order of the orbitals or charges.", "The crystal comes out as a metal with its U, which suits insulators: a U favours moments, and an order of charges or orbitals that would open a gap can be missed."]}, "run_times": {"this_property": ["HSE06 single point with band energies, 2 runs (15 atoms, 100 k-points, bands at 7 k-points, spin-polarised): 73 s to 1.7 min each on 16 vCPUs (AMD EPYC).", "PBEsol+U single point, 6 runs (15 atoms, 18 k-points, spin-polarised): 7 to 16 s each on 4 vCPUs (AMD EPYC), summing to 73 s.", "PBEsol+U search for the lowest filling of the orbitals (15 atoms, 18 k-points, spin-polarised, light settings): 77 s on 4 vCPUs (AMD EPYC).", "Together these used 57 vCPU-minutes."]}}